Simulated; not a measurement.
{"formula": "LuBi3O6", "space_group": "R-3", "property": "vacancy", "of": {"defect": "O vacancy", "charge": 0}, "method": {"name": "r²SCAN supercell, relaxed in a fixed cell", "program": "dft", "known_error": "In 25 pure metals the vacancy's energy was 0.3 eV from the measured one on average and up to 1.1 eV off, and O's in twelve oxides 0.8 eV and up to 1.9; no alloy or metallic compound was checked, and of magnetic compounds only two oxides, whose O vacancies were 0.3 and 0.9 eV too high."}, "notes": ["Only the neutral defect was calculated, though in a crystal with a gap a charged one may cost less.", "An element's sites are numbered in the order in which the structure lists them.", "The values leave out spin–orbit coupling.", "The remaining notes are on the crystal's structure and ground state.", "With spin–orbit coupling a gap in r²SCAN is usually too narrow, so it needn't be nearer the real one than the gap without."], "values": {"formation_energy_with_its_atom_put_in_its_element_eV": null, "element_as": null, "change_of_net_moment_muB": null}, "structure": {"cell": {"a": 10.336, "c": 10.951}, "sites": [["Lu", "3a", 0, 0, 0], ["Lu", "3b", 0, 0, 0.5], ["Bi", "18f", 0.0494, 0.257, 0.2058], ["O", "18f", 0.021, 0.1737, 0.869], ["O", "18f", 0.0526, 0.202, 0.3921]], "relaxed_in": "r²SCAN", "starting_structure": "a calculated one from the Materials Project"}, "ground_state": {"method": "r²SCAN", "program": "dft", "energy_above_hull_meV_per_atom": 67, "magnetic_order": "none"}, "notes_on_the_results": {"notes": ["Its energy isn't settled. One Bi lies 7.6 Å away, about as far as the supercell reaches, yet its bond to one O, which is 6.3 Å from the defect, goes from 2.61 to 2.92 Å. So the distortion may be that of the defect and its copies together, and a lone one's may differ. In a supercell of 60 atoms that repeats every 10.3 Å, the calculation gave 3.75 eV for the vacancy on O2, against O₂ molecules. The vacancy is set against the supercell relaxed without it, which lies 0.19 eV under the undistorted crystal. A lone vacancy's energy in this crystal may be very different, so nothing here counts as a value. A learned potential (PET-OMat) gave DFT its first guess.", "The remaining notes are on the crystal's structure and ground state.", "Without spin–orbit coupling, a wide gap in r²SCAN of an oxide of Bi is typically within about 10% of the measured edge of absorption."]}, "run_times": {"this_property": ["The learned potential PET-OMat, relaxations of a supercell with a vacancy (59 atoms, 2 defect positions): 64 s on 16 vCPUs (AMD EPYC).", "r²SCAN relaxation in a fixed cell, 4 runs (59 atoms, 9 k-points): from 2.7 min (13 steps) to 17 min (12 steps) on 4 vCPUs, summing to 32 min.", "r²SCAN relaxation in a fixed cell, 2 runs (9 k-points): 55 s (59 atoms, 12 steps) and 55 s (60 atoms, 10 steps) on 16 vCPUs (AMD EPYC).", "r²SCAN single point, 6 runs: from 25 s to 63 s (both of those: 59 atoms, 9 k-points, spin-polarised) on 16 vCPUs, summing to 3.5 min.", "r²SCAN single point (59 atoms, 9 k-points, spin-polarised): 5 s on one H100 GPU.", "r²SCAN single point, 9 runs: from 11 s (20 atoms, 27 k-points) to 4.4 min (59 atoms, 9 k-points, spin-polarised) on 4 vCPUs, summing to 16 min.", "r²SCAN single point (20 atoms, 54 k-points): 15 s on 4 vCPUs (AMD EPYC).", "Together these used 4.9 vCPU-hours and 5 s of an H100.", "Its runs, timed or not, include those on the perfect crystal, but not any shared ones behind its element's energy."]}}